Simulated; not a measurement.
{"material": "amorphous SiO₂/largely crystalline HfO₂ with an oxide layer of 50% Dy and 50% Gd", "family": "dipole layers between amorphous silica and largely crystalline hafnia", "design": {"dopant": "Dy", "codopant": "Gd", "share": 50}, "added_cations_1e14_per_cm2": {"Dy": 3.63, "Gd": 3.63}, "method": "Learned potentials made this structure. NEP89 quenched the two films, and PET-MAD relaxed them, and then, with every mass set to 25 u, melted the middle of the stack at 5000 K, held it at 3200 K for 4.5 ps, cooled it to 1400 K in 9 ps and then to 100 K, and relaxed it. r²SCAN in VASP at 420 eV (PAW, Γ point, dipole correction) then relaxed it for up to 12 steps, towards 0.12 eV/Å. Atoms tagged 0 stayed where the potentials put them, and those tagged 2 moved as one body. A threshold shift is the vacuum step of a blank, which is the same stack with a layer of HfO₂, less this stack's. The learned potential is poor for open 4f shells, so it melted Y in place of Dy, and only the DFT relaxation tells the two apart. There Dy is trivalent, with its 4f electrons held in the core, so their levels are left out of the gap. The learned potential is poor for open 4f shells, so it melted Y in place of Gd, and only the DFT relaxation tells the two apart. There Gd is trivalent, with its 4f electrons held in the core, so their levels are left out of the gap. Our DFT code has no PAW file of Eu, Gd or Yb with 4f in the core, so VASP calculated these cells. The undoped ones are our DFT code's.", "check_against_measurements": {"summary": "This method missed its check against measured shifts twice. At first, against the stack with no layer, only three of La, Al, Y, Mg and Sc had the right sign, where four were asked. The blank was brought in after that, and Ti, Ta, Sr and three lanthanides were tried, the last with Y standing in for them in the melt. Differences between layers were then 0.32 V off (root mean square), where 0.25 was allowed and predicting no change gives 0.44. Against the blank, ten of the 11 shifts were too negative, and two of the three measured as positive weren't reproduced. The most negative shift was about twice the largest reported for it, and for the four new elements with negative measured shifts, differences were no better than predicting none. So the check supports a large change's direction, and not its size. Most measured doses are unknown, and two values are inferred from abstracts. The other elements, and the gap, thickness and energy, are unchecked.", "properties": {"threshold shift": {"bar": "missed, with differences between layers 0.32 V off, where 0.25 was allowed and predicting no change gives 0.44, and two of three measured positive shifts not reproduced", "least_change_taken_as_resolved": "0.75 V"}}}, "limits": "There is no silicon channel, gate metal or fixed charge, and the layer was put at the interface by hand. The potentials have no explicit long-range electrostatics. PET-MAD's energies favour large dipoles more than r²SCAN's do, so it probably exaggerates differences between layers. The slab's free faces can set its gap. The melt's height is fixed by an assumed volume for each oxide, which the added thickness mostly repeats.", "caution": "Some of these results are doubtful; see the notes after them.", "zero_of_the_shifts": "The blank only adds HfO₂ to HfO₂, which should shift nothing, yet its vacuum step lies 0.26 ± 0.05 V from that of the stack with no layer, for an unknown cause. So the zero of these shifts is unsure by about that much, and those from the blank were mostly more negative than the measured ones.", "cells": 128, "threshold_shift_V": {"mean": -0.397, "standard_error": 0.07}, "added_thickness_angstrom": {"mean": 2.571, "standard_error": 0.025}, "slab_gap_r2SCAN_plus_HSE06_opening_eV": {"mean": 4.994, "standard_error": 0.06}, "energy_per_cation_from_crystalline_oxide_eV": {"mean": -0.126, "standard_error": 0.032}, "single_cells_shifts_V": [-0.27, -0.28, 0.26, -0.35, -1.19, 0.21, -0.17, 0.52, -0.32, -0.89, -1.07, -0.37, -0.36, -1.0, 0.04, -0.75, -0.5, -0.87, 0.96, -1.24, -1.15, 0.45, 0.47, -0.17, 1.01, -0.31, -0.7, -0.92, -1.25, -1.03, -1.39, -1.03, -0.14, -0.3, 0.25, -0.56, -0.89, -0.85, -0.23, -0.05, 0.4, -0.36, -1.24, -1.59, -2.2, 0.68, -1.25, 0.35, -0.67, 0.12, -0.92, -1.05, 0.24, -0.27, -1.37, 0.46, -1.22, -0.28, -0.45, -0.88, 0.34, 0.77, 0.1, -1.2, -1.3, 0.02, -0.08, 0.36, 0.42, -1.66, -1.17, 0.16, 1.35, -0.39, -0.13, -2.05, 0.18, -0.66, -0.27, -0.98, -0.86, -0.79, -0.78, 1.16, -0.35, -0.29, 0.19, 1.12, -0.23, -1.12, 0.31, -0.43, 0.32, 1.51, -0.98, 0.54, -1.2, -1.05, -1.1, -2.05, -0.28, 0.42, 0.79, 0.73, 0.0, 0.04, -2.22, -0.82, 1.63, -0.29, -2.18, -0.73, -0.51, -0.84, -1.87, 0.27, -1.46, -1.01, -0.75, 0.46, -0.78, 0.05, -0.04, -0.96, -0.23, -0.52, 1.06, -0.64], "report": "Means over 128 cells, each ± its standard error. Learned potentials melted, quenched and relaxed them, and r²SCAN relaxed their middles further.\nThreshold shift from the blank: −0.40 ± 0.07 V. Single cells scatter by 0.80 V, with quartiles of −0.98, −0.36 and +0.18 V.\nThat is a dipole of −0.15 ± 0.03 D for each added cation, counted positive where the hafnia's side is positive.\nFrom the stack with no layer, the shift would be −0.13 ± 0.07 V. The check against measurements didn't settle which zero is better.\nFormal ionic charges on the same atoms, with no electronic screening, would give −0.82 ± 0.30 V from the blank.\nMeasured with Dy alone, in other stacks: about −0.25 V from a 1 nm cap, of which an unknown share reached the interface (Van Elshocht et al., Journal of Vacuum Science and Technology B 27, 209, 2009).\nMeasured with Gd alone, in other stacks: about −0.35 V from a cap of unknown dose, though +0.11 V without the gate's silicon overlayer (Caraveo-Frescas et al., Applied Physics Letters, 2012).\nDy: effective coordination number 5.2, with Dy–O bonds of 2.26 Å. Of its oxygens, 45% also bind Si and 57% Hf. Its depths have a standard deviation of 2.0 Å.\nGd: effective coordination number 5.2, with Gd–O bonds of 2.29 Å. Of its oxygens, 47% also bind Si and 55% Hf. Its depths have a standard deviation of 2.0 Å.\nAgainst the stack with no layer, Si–O–Si bridges change by −2.9 ± 0.2 a cell, and oxygens on just one Si by +5.8 ± 0.4. Against the blank, whose HfO₂ itself opens about two bridges, they change by −0.8 ± 0.2 and +1.7 ± 0.4.\nThickness added to the stack with no layer: +2.57 ± 0.02 Å. The melt was held 2.74 Å taller, by an assumed 37.8 Å³ for each added cation with its oxygen, so this thickness mostly repeats an input.\nGap of the whole slab: 4.99 ± 0.06 eV, against 5.09 in the blank. It is r²SCAN's mean of 3.95 eV, plus the 1.05 eV that HSE06 adds in 4 of the cells.\nIn r²SCAN the highest filled state lies 92% on O, with 30% in the two unmelted outer layers. In r²SCAN the lowest empty state lies 61% on Hf, 21% on O, 7% on Gd, 6% on Dy, with 61% in the two unmelted outer layers. A state's shares are of its weight inside VASP's PAW spheres, and another division would give other shares.\nEnergy to take in a cation from Dy₂O₃ (space group 206, relaxed in r²SCAN in VASP) and Gd₂O₃ (space group 206, relaxed in r²SCAN in VASP): −0.13 ± 0.03 eV. It includes what the fast quench leaves in the glass.\nThe learned potential is poor for open 4f shells, so it melted Y in place of Dy, and only the DFT relaxation tells the two apart. There Dy is trivalent, with its 4f electrons held in the core, so their levels are left out of the gap.\nThe learned potential is poor for open 4f shells, so it melted Y in place of Gd, and only the DFT relaxation tells the two apart. The undoped ones are our DFT code's.\nr²SCAN's root mean square force on the melted atoms was 0.27 eV/Å before it relaxed them. The largest force left in a cell has a median of 0.17 eV/Å, and is at most 1.10.", "notes_on_the_results": {"known_limit": "Where our DFT code holds a lanthanide's 4f shell in the core, it uses pslibrary's PAW files with an added f projector. That projector was set by agreement with VASP, so a repeat in VASP isn't wholly independent. "}, "run_times": ["melt and quench of 2 cells with the learned potential PET-MAD, 64 runs (164 atoms): 2,118 to 5,476 s each on 4 vCPUs (AMD EPYC, Intel Xeon).", "r²SCAN relaxation in VASP, 128 runs (164 atoms): 1,031 to 5,583 s each on 16 vCPUs (AMD EPYC, Intel Xeon).", "HSE06 single point in VASP, 4 runs (164 atoms): 1,487 to 2,239 s each on 16 vCPUs (AMD EPYC)."]}